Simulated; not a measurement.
{"formula": "Ta2CoRhSn2", "space_group": "Pm", "property": "relaxed structure and formation energy", "method": {"name": "r²SCAN", "program": "dft", "known_error": "On alloys and other crystals with few anions or none in our tests, it missed measured formation enthalpies by 0.05 eV per atom and volumes by 1.5% on average. Its competing phases and elements may have used any of our builds. Put on one zero, their energies agreed within 0.13 meV per atom in nine of ten, but about one magnetic run in fifty ended in another state."}, "notes": ["A learned potential took the relaxation's first steps, and DFT finished it. No distortion of lower symmetry was looked for, except any that an order of spins or orbitals brings, so the crystal may be unstable against one.", "The values with spin–orbit coupling rest on a further run, with no atom moved. All the others leave it out.", "The hull is built from a list of measured and predicted phases of these elements, in the same method. Most of those were relaxed by a learned potential and then loosely by DFT, which in a few left the potential's cell as it was.", "In our tests the cohesive energies of 22 transition metals missed by 0.4 eV per atom on average, and a compound carries its elements' errors in proportion.", "A label such as Ta1 counts that element's sites, in the structure's order.", "Our list of phases has no other structure of this formula, so none was compared.", "r²SCAN puts the magnetic metals Cr, Fe and Co too low in energy beside many of their compounds, so one that has been made can seem unstable, most of all where that element is among its competing phases. In our tests, the formation energies of CoSb, Co₂P, Zr₂Co, HfCo₂, FeGe, FeSi and Cr₃Si lay about 0.1 to 0.2 eV per atom above measured ones, but those of Pt's alloys with Cr or Fe (CrPt₃, FePt, FePt₃ and Fe₃Pt) lay about as far below.", "In an intermetallic compound, boride, carbide or silicide of a transition metal, the gap in r²SCAN can be too wide as well as too narrow."], "structure": {"cell": {"a": 7.407, "b": 4.268, "c": 14.169, "beta": 99.88}, "sites": [["Ta", "1a", 0, 0, 0], ["Ta", "1a", 0.2425, 0, 0.7491], ["Ta", "1a", 0.4902, 0, 0.4899], ["Ta", "1a", 0.7513, 0, 0.2491], ["Ta", "1b", 0.2383, 0.5, 0.2479], ["Ta", "1b", 0.4856, 0.5, 0.9959], ["Ta", "1b", 0.7419, 0.5, 0.7458], ["Ta", "1b", 0.9914, 0.5, 0.4894], ["Co", "1a", 0.0569, 0, 0.186], ["Co", "1a", 0.3029, 0, 0.9352], ["Co", "1a", 0.8063, 0, 0.4297], ["Co", "1b", 0.3028, 0.5, 0.4293], ["Rh", "1a", 0.5539, 0, 0.6821], ["Rh", "1b", 0.0544, 0.5, 0.683], ["Rh", "1b", 0.5564, 0.5, 0.1849], ["Rh", "1b", 0.8062, 0.5, 0.9353], ["Sn", "1a", 0.1195, 0, 0.3706], ["Sn", "1a", 0.3615, 0, 0.121], ["Sn", "1a", 0.6101, 0, 0.8736], ["Sn", "1a", 0.8652, 0, 0.6127], ["Sn", "1b", 0.1241, 0.5, 0.874], ["Sn", "1b", 0.3636, 0.5, 0.6129], ["Sn", "1b", 0.6185, 0.5, 0.3742], ["Sn", "1b", 0.8763, 0.5, 0.125]], "relaxed_in": "r²SCAN", "before_relaxation": {"source": "a calculated one from the Open Quantum Materials Database", "space_group": "Pm", "cell": {"a": 7.452, "b": 4.292, "c": 14.261, "beta": 99.86}, "sites": [["Ta", "1a", 0, 0, 0], ["Ta", "1a", 0.2431, 0, 0.7493], ["Ta", "1a", 0.4901, 0, 0.49], ["Ta", "1a", 0.7509, 0, 0.2492], ["Ta", "1b", 0.2382, 0.5, 0.2481], ["Ta", "1b", 0.4862, 0.5, 0.9961], ["Ta", "1b", 0.7426, 0.5, 0.7461], ["Ta", "1b", 0.9914, 0.5, 0.4895], ["Co", "1a", 0.0566, 0, 0.1862], ["Co", "1a", 0.3035, 0, 0.9352], ["Co", "1a", 0.8061, 0, 0.4298], ["Co", "1b", 0.3025, 0.5, 0.4295], ["Rh", "1a", 0.5543, 0, 0.6823], ["Rh", "1b", 0.0549, 0.5, 0.6832], ["Rh", "1b", 0.5562, 0.5, 0.185], ["Rh", "1b", 0.8068, 0.5, 0.9354], ["Sn", "1a", 0.1192, 0, 0.3708], ["Sn", "1a", 0.361, 0, 0.1209], ["Sn", "1a", 0.6104, 0, 0.8737], ["Sn", "1a", 0.8655, 0, 0.6128], ["Sn", "1b", 0.125, 0.5, 0.8742], ["Sn", "1b", 0.3639, 0.5, 0.6129], ["Sn", "1b", 0.6183, 0.5, 0.3745], ["Sn", "1b", 0.8764, 0.5, 0.1252]]}}, "values": {"formation_energy_eV_per_atom": -0.372, "energy_above_hull_meV_per_atom": 14, "cohesive_energy_eV_per_atom": 5.81, "band_gap_eV": 1.03, "gap_is_direct": false, "least_direct_gap_eV": 1.09, "density_g_per_cm3": 11.46, "volume_Å3_per_atom": 18.39, "magnetic_order": "none", "formation_energy_with_spin_orbit_eV_per_atom": -0.37, "band_gap_with_spin_orbit_eV": 0.98, "least_direct_gap_with_spin_orbit_eV": 1.06, "dimensions_of_bonding": 3, "is_polar": true, "nearest_neighbours_Å": {"Ta–Co": 2.52, "Co–Sn": 2.56, "Ta–Rh": 2.62}, "neighbours": {"Ta1, Ta4 and Ta6": "2 Co at 2.52 to 2.60 Å, 2 Rh at 2.64 to 2.66 Å and 6 Sn at 2.92 to 3.15 Å", "Ta2": "1 Co at 2.60 Å, 3 Rh (2 at 2.63 and 1 at 2.64 Å) and 6 Sn (1 at 2.98, 2 at 3.00 and 3 at 3.11 Å)", "Ta3 and Ta8": "3 Co at 2.59 to 2.63 Å, 1 Rh at 2.68 to 2.70 Å and 6 Sn at 2.95 to 3.01 Å", "Ta5": "3 Co (1 at 2.53 and 2 at 2.59 Å), 1 Rh at 2.66 Å and 6 Sn at 2.94 to 3.07 Å", "Ta7": "4 Rh (3 at 2.62 and 1 at 2.64 Å) and 6 Sn (2 at 3.06, 3 at 3.09 and 1 at 3.10 Å)", "Co1, Co2, Co3 and Co4": "4 Ta at 2.52 to 2.63 Å and 4 Sn at 2.56 to 2.60 Å", "Rh1, Rh2, Rh3 and Rh4": "4 Ta at 2.62 to 2.70 Å and 4 Sn at 2.64 to 2.67 Å", "Sn1": "4 Co (1 at 2.58, 2 at 2.59 and 1 at 2.60 Å) and 6 Ta (1 at 2.96, 3 at 2.97 and 2 at 2.98 Å)", "Sn2, Sn5 and Sn8": "2 Co at 2.58 to 2.59 Å, 2 Rh at 2.65 to 2.67 Å and 6 Ta at 2.92 to 3.15 Å", "Sn3, Sn4 and Sn6": "1 Co at 2.56 to 2.57 Å, 3 Rh at 2.64 to 2.67 Å and 6 Ta at 2.98 to 3.13 Å", "Sn7": "3 Co at 2.59 Å, 1 Rh at 2.64 Å and 6 Ta at 2.95 to 3.07 Å"}, "lowest_mixture_of_other_formulas": [{"formula": "TaCoSn", "space_group": "F-43m", "share_of_atoms": 0.5, "formation_energy_eV_per_atom": -0.248, "structure_is_by_analogy": true}, {"formula": "TaRhSn", "space_group": "F-43m", "share_of_atoms": 0.5, "formation_energy_eV_per_atom": -0.524, "structure_is_from": "the Materials Project"}], "energy_above_that_mixture_meV_per_atom": 14}, "notes_on_the_results": {"notes": ["The formation energy is relative to bcc Ta, ferromagnetic fcc Co (lower in r²SCAN than its usual form), fcc Rh and grey Sn.", "No moments survive from a start with parallel spins.", "The band gap is indirect, from Γ to the zone-boundary point k = (0.5, 0.5, −0.5). The least direct gap lies at the zone-boundary point k = (0.5, 0.5, −0.5). Here k is in the reciprocal axes of the conventional cell."]}, "run_times": {"relaxation_and_ground_state": ["The learned potential PET-OMat, first guess at the structure, which DFT may not use (24 atoms): 7 s on 4 vCPUs (Intel Xeon).", "r²SCAN single point, 2 runs (24 atoms): 24 s (24 k-points, spin-polarised) and 32 s (100 k-points) on 16 vCPUs (AMD EPYC).", "r²SCAN single point (24 atoms, 18 k-points): 24 s on 4 vCPUs (AMD EPYC).", "r²SCAN relaxation (24 atoms, 24 k-points, 4 steps): 16 s on 16 vCPUs (AMD EPYC).", "r²SCAN single point with band energies, 2 runs (24 atoms, 24 k-points): 22 s (bands at 29 k-points) and 43 s (bands at 73 k-points) on 16 vCPUs (AMD EPYC).", "r²SCAN single point with band energies (24 atoms, 24 k-points, bands at 11 k-points): 26 s on 4 vCPUs (AMD EPYC).", "r²SCAN+SOC single point with band energies (24 atoms, 18 k-points, bands at 10 k-points): 46 s on 16 vCPUs (AMD EPYC).", "Together these used 53 vCPU-minutes."]}}